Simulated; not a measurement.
{"formula": "FrZnF3", "space_group": "Pm-3m", "property": "relaxed structure and formation energy", "method": {"name": "r²SCAN", "program": "dft", "known_error": "On oxides and halides in our tests, it missed measured formation enthalpies by 0.07 eV per atom and volumes by 1% on average."}, "notes": ["A learned potential took the relaxation's first steps, and DFT finished it. No distortion of lower symmetry was looked for, except any that an order of spins or orbitals brings, so the crystal may be unstable against one.", "The values with spin–orbit coupling rest on a further run, with no atom moved. All the others leave it out.", "The hull is built from a list of measured and predicted phases of these elements, in the same method. Most of those were relaxed by a learned potential and then loosely by DFT, which in a few left the potential's cell as it was.", "The formation energy is relative to bcc Fr (a calculated form, as the solid has never been made), hcp Zn and F₂ molecules.", "Our list of phases has no other structure of this formula, so none was compared.", "Nearly all the compounds of Fr from which the hull is built are copies of like elements' compounds, so a missing competing phase is likelier than usual.", "Francium has no stable isotope, so this crystal is radioactive.", "The gap of a halide in r²SCAN is typically 25 to 35% too narrow, by our tests.", "With spin–orbit coupling a gap in r²SCAN is usually too narrow, so it needn't be nearer the real one than the gap without."], "values": {"formation_energy_eV_per_atom": -2.666, "energy_above_hull_meV_per_atom": 80, "band_gap_eV": 4.25, "gap_is_direct": false, "least_direct_gap_eV": 4.47, "density_g_per_cm3": 7.34, "volume_Å3_per_atom": 15.64, "magnetic_order": "none", "formation_energy_with_spin_orbit_eV_per_atom": -2.667, "band_gap_with_spin_orbit_eV": 3.61, "least_direct_gap_with_spin_orbit_eV": 3.78, "dimensions_of_bonding": 3, "is_polar": false, "nearest_neighbours_Å": {"Zn–F": 2.14, "Fr–F": 3.02}, "neighbours": {"Fr": "12 F at 3.02 Å [FrF₁₂ cuboctahedron]", "Zn": "6 F at 2.14 Å [ZnF₆ octahedron]", "F": "2 Zn at 2.14 Å (180° apart) and 4 Fr at 3.02 Å"}, "shortest_distances_of_other_pairs_Å": {"Fr–Zn": 3.7}, "lowest_mixture_of_other_formulas": [{"formula": "Fr4Zn3F10", "space_group": "Cmce", "share_of_atoms": 0.85, "formation_energy_eV_per_atom": -2.773, "structure_is_by_analogy": true}, {"formula": "ZnF2", "space_group": "P4_2/mnm", "share_of_atoms": 0.15, "formation_energy_eV_per_atom": -2.591, "structure_is_from": "the Materials Project"}], "energy_above_that_mixture_meV_per_atom": 80}, "structure": {"cell": {"a": 4.276}, "sites": [["Fr", "1a", 0, 0, 0], ["Zn", "1b", 0.5, 0.5, 0.5], ["F", "3c", 0, 0.5, 0.5]], "relaxed_in": "r²SCAN", "before_relaxation": {"source": "a guess, made by putting other elements into another crystal's structure, with its cell estimated from like compounds, by learned potentials and a fit to DFT's volumes", "space_group": "Pm-3m", "cell": {"a": 4.285}, "sites": [["Fr", "1a", 0, 0, 0], ["Zn", "1b", 0.5, 0.5, 0.5], ["F", "3c", 0, 0.5, 0.5]]}}, "notes_on_the_results": {"notes": ["Through its 6 F, Zn shares corners with 6 Zn (Zn–F–Zn 180°). That count leaves out Fr.", "The relaxed crystal is itself among the listed phases, one built by analogy with a form of CsCdF₃.", "No moments survive from a start with parallel spins.", "The band gap is indirect, from R to Γ. The least direct gap lies at Γ."]}, "run_times": {"relaxation_and_ground_state": ["The learned potential PET-MAD, first guess at the structure, which DFT may not use (5 atoms): 8 s on 4 vCPUs (Intel Xeon).", "r²SCAN single point, 3 runs (5 atoms): from 2 s (5×5×5 k-mesh) to 8 s (108 k-points, spin-polarised) on 4 vCPUs, summing to 14 s.", "r²SCAN relaxation (5 atoms, 108 k-points, 6 steps): 10 s on 4 vCPUs (Intel Xeon).", "r²SCAN single point with band energies, 2 runs (5 atoms, 108 k-points): 3 s (bands at 4 k-points) and 4 s (bands at 49 k-points) on 4 vCPUs (Intel Xeon).", "r²SCAN+SOC single point with band energies (5 atoms, 5×5×5 k-mesh, bands at 9 k-points): 11 s on 4 vCPUs (Intel Xeon).", "r²SCAN+SOC single point with band energies (5 atoms, 5×5×5 k-mesh, with a search for the band edges over many further k-points): 11 s on 16 vCPUs (Intel Xeon).", "Together these used 6.3 vCPU-minutes."]}}